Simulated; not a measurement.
{"formula": "MnIr4Ga3", "space_group": "Pmmm", "property": "Bader charges", "method": {"name": "r²SCAN, with Bader's analysis of the density", "program": "our DFT code", "known_error": "In our tests on over 100 crystals, our DFT code's and VASP's mean charges of an element differed by 0.01 e in the median, and by about 0.3 e at most, in perchlorates, where our DFT code's match a calculation with all the electrons."}, "notes": ["Sites are numbered by element in the order of the structure's list, and are given only where an element's atoms differ by 0.05 e or more.", "A Bader charge is not an oxidation state: in a salt it's usually smaller, and in an alloy it also counts how the atoms share the space.", "Our own script averages the atoms' charges, and gives any maximum of the density on a bond between two like atoms of a non-metal or metalloid to those atoms.", "Electrons between the atoms, as in an electride, count as an atom's unless the density has a maximum there.", "The values leave out spin–orbit coupling.", "The remaining notes are on the crystal's structure and ground state.", "r²SCAN can give a metal moments that are too large, or that the real one lacks, and can choose the wrong order."], "values": {"mean_charges_e": {"Mn": 0.98, "Ir": -0.9, "Ga": 0.88}, "charges_of_unlike_sites_e": {"Ir1": -0.96, "Ir2": -0.85, "Ir3": -0.9, "Ga1": 0.91, "Ga2": 0.86}, "mean_basin_volumes_Å3": {"Mn": 9.3, "Ir": 18.1, "Ga": 9.7}}, "structure": {"cell": {"a": 3.027, "b": 4.285, "c": 8.553}, "sites": [["Mn", "1a", 0, 0, 0], ["Ir", "1f", 0.5, 0.5, 0], ["Ir", "1h", 0.5, 0.5, 0.5], ["Ir", "2s", 0.5, 0, 0.2573], ["Ga", "1c", 0, 0, 0.5], ["Ga", "2r", 0, 0.5, 0.2448]], "relaxed_in": "r²SCAN", "starting_structure": "a calculated one from the Alexandria database"}, "ground_state": {"method": "r²SCAN", "program": "our DFT code", "energy_above_hull_meV_per_atom": 9, "magnetic_order": "antiferromagnetic"}, "notes_on_the_results": {"notes": ["The remaining notes are on the crystal's structure and ground state.", "The crystal lies 9 meV per atom above another structure of this formula, one built by analogy with a form of MnRu₄Ga₃, in space group I4/mmm."]}, "run_times": {"this_property": ["Our DFT code, r²SCAN single point with Bader charges (32 atoms, 192 k-points, spin-polarised): 2.9 min on 16 vCPUs (AMD EPYC)."]}}